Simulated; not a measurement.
{"formula": "Er2O2Se", "space_group": "P-3m1", "property": "electric field gradients and quadrupole couplings", "method": {"name": "r²SCAN", "program": "our DFT code", "known_error": "In our tests on 74 crystals, 83 quadrupole couplings of various elements lay typically 10% from the measured ones, and within 25% four times in five, though small ones can be far off."}, "notes": ["The gradients are for atoms at rest. Vzz is the tensor's principal value of largest size. A coupling is the size of eQVzz/h, for the isotope's tabulated quadrupole moment Q (Stone, IAEA, INDC(NDS)-0833, 2021).", "Any hyperfine field from the 4f moments of Er is left out.", "The remaining notes are on the crystal's structure and ground state.", "Er is calculated as trivalent, with its 4f electrons held in the core, so their moment and levels are left out. Its PAW file is pslibrary's, regenerated with an added f projector that was set by agreement with VASP.", "The gap in r²SCAN is usually too narrow, but the 4f levels that are left out, above all Pr's and Tb's, can really lie inside a wide gap, and make the real one narrower still."], "values": {"sites": {"Er": {"Vzz_1e21_V_per_m2": null}, "O": {"Vzz_1e21_V_per_m2": -1.95, "asymmetry": 0.0, "Vzz_axis": "along c (towards a neighbouring Er)", "isotope": "17O", "quadrupole_coupling_size_MHz": 1.21, "highest_NQR_line_MHz": 0.362}, "Se": {"Vzz_1e21_V_per_m2": 6.79, "asymmetry": 0.0}}}, "structure": {"cell": {"a": 3.779, "c": 6.724}, "sites": [["Er", "2d", "1/3", "2/3", 0.2918], ["O", "2d", "1/3", "2/3", 0.6253], ["Se", "1a", 0, 0, 0]], "relaxed_in": "r²SCAN", "starting_structure": "a measured one from the Crystallography Open Database"}, "ground_state": {"method": "r²SCAN", "program": "our DFT code", "energy_above_hull_meV_per_atom": 0, "magnetic_order_without_4f_moments": "none"}, "notes_on_the_results": {"notes": ["In 10²¹ V/m², Vzz comes out as +0.14 (asymmetry 0.00) at Er. That isn't given as a value, since the 4f electrons are frozen as a round shell, which leaves out their own gradient.", "By Löwdin's projections, O's p orbital along the axis of Vzz holds 1.68 electrons, and the two across it 1.65 each on average. These counts move charge from anions to cations, so they compare only between sites with like neighbours, and to about 0.03 electron. In our tests an imbalance of under 0.2 electron followed the gradient poorly.", "The remaining notes are on the crystal's structure and ground state.", "An estimate puts this formula's other structure higher. It rests on a stored DFT result in VASP's r²SCAN, shifted by a fit to the scale of our DFT code's r²SCAN. Only the shift depends on a structure that a learned potential relaxed."]}, "run_times": {"this_property": ["Our DFT code, r²SCAN single point with electric field gradients (5 atoms, 576 k-points): 5 s on 4 vCPUs (AMD EPYC).", "Our DFT code, r²SCAN single point (5 atoms, 576 k-points): 9 s on 4 vCPUs (AMD EPYC).", "Together these used 56 vCPU-seconds."]}}